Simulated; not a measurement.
{"formula": "PtS2", "space_group": "R-3m", "property": "self-trapping of a carrier as a small polaron", "of": {"carrier": "electron"}, "method": {"name": "r²SCAN+rVV10 supercell at one k-point, searched from several distortions in PBEsol, with the carrier's self-interaction avoided by taking its energy from an orbital of the distorted, neutral cell and its forces from a run with a twentieth of it", "program": "VASP 6.6.1, with our DFT code for the permittivities", "known_error": "In 34 cases in oxides and halides, of which only three were free holes, it agreed with measurement on whether a carrier traps itself."}, "notes": ["A starting distortion around a single atom was calculated for Pt, and for no other element.", "The values leave out spin–orbit coupling.", "The remaining notes are on the crystal's structure and ground state.", "The gap in r²SCAN+rVV10 is typically 20 to 30% too narrow, by our tests."], "structure": {"cell": {"a": 3.529, "c": 16.569}, "sites": [["Pt", "3a", 0, 0, 0], ["S", "6c", 0, 0, 0.2583]], "relaxed_in": "r²SCAN+rVV10", "starting_structure": "a calculated one from the Open Quantum Materials Database"}, "values": {"trapping_energy_eV": 0.0}, "ground_state": {"method": "r²SCAN+rVV10", "program": "our DFT code", "energy_above_hull_meV_per_atom": 9, "magnetic_order": "none"}, "notes_on_the_results": {"notes": ["The supercell has 48 atoms, and its images lie 9.8 Å apart. In that cell, at one mean-value k-point, away from Γ, VASP relaxed two starting distortions with PBEsol, in which none bound the electron, and then the likeliest of them with r²SCAN+rVV10. In r²SCAN+rVV10, at that k-point, the undistorted cell's lowest empty orbital is 61% on Pt and 39% on S, counting only what lies within spheres about the atoms, which would miss much of it if it is s-like.", "No self-trapped electron was found. From the likeliest starting structure it spread too far to count as localised in both functionals, even when the forces that it exerts on the atoms were artificially increased. So the trapping energy is given as 0. A large polaron, wider than the cell, isn't ruled out.", "The remaining notes are on the crystal's structure and ground state.", "The crystal lies 9 meV per atom above another structure of this formula, a measured one (COD 1541044) in space group P-3m1."]}, "run_times": {"this_property": ["Our DFT code, r²SCAN single point, 2 runs (3 atoms): 4 s (196 k-points) and 9 s (784 k-points) on 4 vCPUs.", "Our DFT code, r²SCAN single point with band energies, 2 runs (3 atoms, 196 k-points): 4 s (bands at 31 k-points) and 5 s (bands at 100 k-points) on 4 vCPUs (Intel Xeon).", "Our DFT code, r²SCAN DFPT Γ-point phonons, permittivity and Born charges with their ground state (3 atoms, 392 k-points, further k-points of its own for the field's response): 26 s on 4 vCPUs (Intel Xeon)."]}}